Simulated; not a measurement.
{"material": "amorphous Si₅₆La₃₆Al₈ oxynitride with 15% N", "nominal_atomic_percent": {"Al": 3.01, "La": 13.56, "N": 9.35, "O": 52.99, "Si": 21.09}, "how_its_cells_were_made": "The learned potential PET-MAD-S 1.6 cooled 6 melts of about 100 atoms (starting temperature 3600 to 4200 K) at 80 to 93 K/ps, with its pressure corrected to DFT's, to 45% of their starting temperature, and then to 300 K in a few ps. VASP, in r²SCAN+rVV10 without spin, then relaxed each glass's atoms and volume at 0 K. Springs kept the hot anions from pairing. So fast a quench leaves more disorder than a real glass has, and the composition may really crystallise or unmix.", "cell": "Number 4 of 6. One cell's values scatter about the glass's.", "atoms_in_the_cell": {"Al": 3, "La": 13, "N": 10, "O": 51, "Si": 21}, "structure": {"method": "A learned potential's quench, last relaxed in r²SCAN+rVV10 by our DFT code.", "cubic_cell_side_angstrom": 11.103, "positions_angstrom": {"Al": [[4.6, 7.22, 4.0], [10.82, 2.61, 8.11], [1.61, 0.07, 4.87]], "La": [[5.28, 1.11, 8.09], [9.54, 9.93, 8.59], [10.45, 8.02, 4.19], [0.74, 6.88, 8.79], [9.02, 6.3, 0.49], [8.27, 10.31, 1.76], [8.32, 2.64, 0.11], [2.23, 6.3, 1.64], [5.38, 8.7, 10.15], [4.28, 3.74, 4.54], [3.15, 2.52, 1.24], [8.7, 4.15, 4.77], [4.65, 10.21, 2.62]], "N": [[1.52, 2.97, 8.13], [4.25, 6.19, 11.01], [0.86, 9.58, 5.31], [3.87, 2.84, 9.79], [1.09, 6.02, 3.86], [8.3, 10.22, 6.32], [6.85, 0.1, 3.87], [10.56, 2.59, 9.95], [1.35, 7.08, 6.49], [1.68, 4.02, 10.92]], "O": [[5.0, 8.8, 4.62], [10.11, 4.18, 0.94], [4.49, 7.29, 8.54], [1.55, 7.87, 10.91], [2.69, 0.55, 7.77], [1.44, 1.57, 5.76], [7.01, 7.95, 6.83], [3.27, 8.96, 6.63], [8.92, 1.41, 5.2], [10.66, 5.35, 9.87], [5.6, 4.86, 9.07], [5.71, 3.93, 0.49], [1.26, 9.32, 8.09], [5.49, 10.25, 6.64], [4.91, 1.73, 2.77], [7.74, 5.62, 7.58], [10.71, 3.62, 4.07], [3.88, 2.48, 6.6], [7.56, 1.76, 2.02], [1.17, 0.46, 3.26], [6.49, 6.32, 1.42], [8.42, 5.45, 2.82], [4.28, 4.94, 2.31], [2.88, 5.21, 8.78], [0.68, 1.32, 0.88], [6.99, 9.92, 8.65], [6.16, 6.4, 4.01], [0.85, 0.09, 9.68], [7.98, 4.63, 10.09], [8.08, 7.98, 2.58], [7.2, 7.05, 9.82], [9.53, 0.32, 10.81], [7.31, 1.74, 7.29], [8.96, 6.57, 5.46], [3.63, 6.18, 5.04], [6.44, 2.27, 9.81], [9.55, 7.66, 7.81], [0.43, 9.88, 1.31], [10.01, 0.99, 7.74], [3.5, 10.14, 9.6], [6.56, 3.0, 4.25], [2.17, 3.56, 3.1], [10.94, 7.42, 1.72], [3.78, 7.79, 2.55], [2.87, 0.07, 1.33], [1.88, 4.4, 5.54], [3.46, 10.9, 4.86], [6.18, 9.88, 0.95], [9.56, 3.23, 6.99], [10.11, 8.47, 10.57], [9.35, 10.22, 3.78]], "Si": [[1.04, 4.28, 4.05], [7.28, 6.6, 2.88], [1.31, 0.07, 1.75], [8.83, 1.72, 6.81], [10.97, 1.07, 10.58], [4.21, 5.98, 9.35], [0.24, 8.46, 0.53], [2.36, 2.01, 6.99], [6.5, 1.67, 3.28], [4.26, 9.75, 5.68], [8.3, 10.98, 4.8], [6.96, 9.56, 7.03], [5.18, 5.42, 1.06], [1.66, 8.75, 6.49], [5.39, 3.44, 10.07], [7.2, 5.62, 9.1], [8.36, 7.01, 6.9], [2.44, 3.69, 9.4], [2.0, 6.07, 5.33], [11.1, 4.03, 10.76], [2.15, 10.55, 8.86]]}}, "density": {"method": "The volume that VASP's r²SCAN+rVV10 gave after the learned potential's quench.", "known_error": "It was 4% from the measured density (root mean square) in 45 oxide glasses and dense films.", "g_per_cm3": 4.16}, "thermal_conductivity": {"method": "Calculated by the harmonic theory of Allen and Feldman, in r²SCAN+rVV10 without spin, by our plane-wave PAW DFT code. That relaxed the cell's atoms again at its volume, to 0.003 eV/Å, and found its force constants by perturbation theory, at 500 eV and Γ. They were interpolated to 4×4×4 wavevectors, with the long-ranged forces of the Born charges. A mode's diffusivity sums its couplings to the others by the heat flux, and we gave that sum's delta function a Gaussian's standard deviation of 1.3 meV, which is four spacings of the lower half of the modes. The modes have Bose–Einstein statistics, and the structure is frozen at every temperature. Anharmonicity, the long free paths of sound waves, any electrons' heat and a film's interfaces are left out.", "known_error": "It usually reads low, and it failed its check on films. For about 55 bulk oxide glasses at room temperature, it gave a median 0.8 of the measured value, and 0.65 to 1.1 for eight in ten. About a quarter of those were measured as diffusivities, which we multiplied by our own heat capacities. For 19 oxide and nitride films the median was 0.8 too, but that range was 0.5 to 1.6, and it predicted the changes between one laboratory's films no better than assuming none. In–Zn and In–Ga–Zn oxides read 0.45 to 0.75, and no oxide of Hf or Zr could be checked. Other temperatures are nearly unchecked, and the cold values can be much lower still, as Si₃N₄'s was at 100 K.", "at_300_k_w_per_m_k": 0.614, "along_x_y_and_z_at_300_k_w_per_m_k": [0.598, 0.615, 0.629], "by_temperature_w_per_m_k": {"100 K": 0.333, "150 K": 0.441, "200 K": 0.517, "250 K": 0.572, "300 K": 0.614, "400 K": 0.671, "500 K": 0.707, "600 K": 0.729}}, "dielectric_response": {"method": "Perturbation theory in r²SCAN+rVV10 by our DFT code, on a shifted 2×2×2 mesh, with the ions' part from the harmonic modes at Γ. One soft mode can dominate that part in a cell.", "known_error": "These weren't themselves checked against measurements. In 356 oxide cells both constants were a median 2% above those of a method in VASP, whose static constant erred by about 25% against measured oxides. That one was 1.6 to 1.8 times too high for five of nine films with much La or Zr, and only 0.4 to 0.6 of the four highest measured constants, those of Nb₂O₅, SrTa₂O₆, LaLuO₃ and a bismuth borate.", "electronic_dielectric_constant": 3.29, "static_dielectric_constant": 11.8, "mean_born_charges_e": {"Al": 2.74, "La": 4.0, "N": -2.34, "O": -2.01, "Si": 3.12}}, "run_times": ["r²SCAN+rVV10 relaxation, perturbation theory with a field and Allen–Feldman sums in our DFT code (98 atoms): 461 s on 16 vCPUs (AMD EPYC)."]}